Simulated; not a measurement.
{"title": "The residual resistivity of WC (WC type) with Ru on sites of W, 2.9 for each 100 of all its sites, which is 6% of its W sites", "composition, at.%": {"W": 47.1, "C": 50.0, "Ru": 2.9}, "the perfect crystal": "WC (WC type), P-6m2 (187)", "series": ["The residual resistivity of WC (WC type) with Ru on sites of W", "The residual resistivity of WC (WC type) with defects, about 3 for each 100 of all the crystal's sites", "The residual resistivity of carbides with Ru on sites of the other element, about 3 for each 100 of all the crystal's sites"], "method": "The Kubo–Greenwood formula, summed by our own script on the levels and velocities of plane-wave PAW DFT in VASP 6.6.1, in r²SCAN, PBEsol and LDA, all on structures that PBEsol relaxed at 520 eV on 2×2×2 k-points. Each method has one self-consistent run on each cell, on 8 other inequivalent k-points, at 400 eV, with a Gaussian smearing of 0.1 eV and the PBE PAW datasets C, Ru and W. The runs have no spin, and no moments were tried. A periodic cell conducts perfectly by itself, so each one's conductivity, as a mean over directions, was summed with an added scattering rate η of 0.1 to 0.5 eV (a Lorentzian's half width), and fitted to 1/(ρ + aη) + cη. The result is the cells' mean ρ, and the extrapolation is our own. The atoms are at rest, so it leaves out phonons, as well as grain boundaries, surfaces, spin–orbit coupling and localisation beyond the cell.", "structures found by": "Three supercells of different shapes each had 102 W and 102 C sites. In each, 6 random W atoms were replaced by Ru. Each cell was shaken and relaxed on the learned potential PET-MAD, and PBEsol then relaxed its atoms and its cell. The disorder is frozen in, and wasn't annealed. We didn't calculate whether the crystal would hold so much, or would hold it in this form, so a real film may instead have other defects, clusters or a second phase.", "our tests": "We compared about 680 of our results with about 3 defects for each 100 sites, in PBEsol, with the dilute limit by another method and program, which they needn't match exactly. In hosts with ample carriers, about 530 defects with no spin gave a median of 0.99 times that limit, with four fifths between 0.78 and 1.22 times, and all between 0.3 and 2.5. Another 70 weak scatterers, whose limit is under 5 µΩ·cm, gave 0.8 to 2.3 times, and 34 that were run with spin 0.2 to 1.9. In semimetals and other hosts with few carriers, 46 gave 0.1 to 3.3 times. That leaves out the cases that we call unresolved and ten whose guests lay in another place, and no larger amount was compared. The functionals share these errors, so their spread is no bound on them.", "lab check": "This method narrowly passed its lab check on crystals. r²SCAN (or PBEsol, for three with moments) was off by a factor of 1.32 on average, where our limit for passing is 1.35, against the measured residual resistivities of 21 crystals with 2 to 26% of vacancies or solutes. It gave 0.6 to 1.3 times the measured value, but 3.5 times for one nitride whose perfect crystal is unstable. It put in the right order all ten pairs that differ only in amount, and whose measured values differ by over 20%. None had interstitials or exchanged atoms, and none was of NiAl, TiN, Ru, Mo, Rh or Ir.", "doubts": ["Some of these results are doubtful; see the notes after them."], "results": {"r²SCAN": {"the residual resistivity, in µΩ·cm": 118, "the same from each cell alone, µΩ·cm": [167, 47.1, 139], "the same from η of 0.2 to 0.6 eV, µΩ·cm": 149, "the same for the perfect crystal, which should give zero, µΩ·cm": 1.4, "states at the Fermi level, per eV and atom": 0.11, "the perfect crystal's states there": 0.12}, "PBEsol": {"the residual resistivity, in µΩ·cm": 109, "the same from each cell alone, µΩ·cm": [157, 48.7, 122], "the same from η of 0.2 to 0.6 eV, µΩ·cm": 140, "the same for the perfect crystal, which should give zero, µΩ·cm": 1.1, "states at the Fermi level, per eV and atom": 0.12, "the perfect crystal's states there": 0.15}, "LDA": {"the residual resistivity, in µΩ·cm": 101, "the same from each cell alone, µΩ·cm": [149, 46.5, 108], "the same from η of 0.2 to 0.6 eV, µΩ·cm": 131, "the same for the perfect crystal, which should give zero, µΩ·cm": 0.9, "states at the Fermi level, per eV and atom": 0.13, "the perfect crystal's states there": 0.16}}, "the methods' range, as % of their mean": 16, "the resistivity over the number of defects for each 100 of all the sites, µΩ·cm": {"r²SCAN": 40, "PBEsol": 37, "LDA": 34}, "the relaxed cells, in PBEsol": {"density, g/cm³": 15.5, "the perfect crystal's density, g/cm³": 15.8, "swelling over the perfect crystal with as many sites, % by volume (unsure by 0.5 points or more)": -0.5, "the largest principal strain of any cell against the perfect crystal, at equal volumes, % (unsure by up to 2 points)": 0.1, "rms move of the atoms from their sites, Å": 0.01, "shortest and typical distance from an atom of the first element to the nearest of the second, Å": {"Ru–Ru": [4.03, 5.17], "Ru–W": [2.81, 2.82], "Ru–C": [2.17, 2.18], "W–W": [2.81, 2.82], "W–C": [2.16, 2.18], "C–C": [2.79, 2.81]}}, "the first cell": {"vectors, Å": [[8.68, 0.001, -8.461], [5.787, 10.028, 5.64], [7.233, -7.522, 8.462]], "atoms, Å": [["C", 15.9, -5.85, 1.4], ["C", 14.48, -3.35, -1.41], ["C", 4.34, -0.83, 4.24], ["C", 10.14, -5.85, 7.06], ["C", 2.9, 1.67, 1.4], ["C", 11.56, 1.67, -4.23], ["C", 8.68, -3.34, 4.24], ["C", 8.68, -3.33, 7.06], ["C", 17.36, -3.34, 1.4], ["C", 7.23, -0.84, 1.41], ["C", 7.23, -0.84, 4.24], ["C", 7.23, -0.84, 7.05], ["C", 13.01, -5.85, 4.23], ["C", 5.78, 1.67, -1.42], ["C", 5.78, 1.68, 1.4], ["C", 5.79, 1.66, 4.23], ["C", 14.47, 1.67, -1.41], ["C", 4.34, 4.18, 1.41], ["C", 4.34, 4.18, 4.23], ["C", 18.8, -0.84, 4.22], ["C", 11.58, -3.33, 1.4], ["C", 11.57, -3.35, 4.23], ["C", 11.57, -3.35, 7.05], ["C", 10.12, -0.85, -1.42], ["C", 10.12, -0.84, 1.41], ["C", 10.13, -0.84, 4.23], ["C", 10.13, -0.84, 7.06], ["C", 10.12, -0.85, 9.88], ["C", 8.69, 1.67, -4.23], ["C", 8.69, 1.67, -1.42], ["C", 8.68, 1.67, 1.4], ["C", 8.68, 1.67, 4.23], ["C", 8.68, 1.67, 7.05], ["C", 17.36, 1.67, 1.42], ["C", 7.23, 4.19, -1.42], ["C", 7.23, 4.17, 1.4], ["C", 7.23, 4.18, 4.23], ["C", 7.23, 4.18, 7.06], ["C", 13.03, -0.84, 9.88], ["C", 5.79, 6.68, 4.22], ["C", 14.46, 6.68, -1.41], ["C", 14.46, -3.35, 1.4], ["C", 14.47, -3.34, 4.24], ["C", 13.02, -0.83, -1.42], ["C", 13.02, -0.85, 1.4], ["C", 13.02, -0.84, 4.23], ["C", 13.02, -0.84, 7.06], ["C", 11.57, 1.67, -1.41], ["C", 11.58, 1.67, 1.41], ["C", 11.58, 1.67, 4.23], ["C", 11.58, 1.67, 7.06], ["C", 11.57, 1.68, 9.89], ["C", 20.25, 1.68, 4.23], ["C", 10.13, 4.17, -4.24], ["C", 10.13, 4.18, -1.42], ["C", 10.13, 4.18, 1.41], ["C", 10.13, 4.18, 4.23], ["C", 10.13, 4.18, 7.05], ["C", 10.12, 4.18, 9.89], ["C", 15.92, -0.84, 7.05], ["C", 8.68, 6.69, 1.41], ["C", 8.68, 6.69, 4.23], ["C", 8.68, 6.69, 7.06], ["C", 11.56, -3.35, -4.21], ["C", 7.23, 9.2, 4.23], ["C", 1.44, -0.83, 1.41], ["C", 15.91, -0.84, 1.41], ["C", 15.92, -0.84, 4.23], ["C", 14.47, 1.67, 1.42], ["C", 14.48, 1.67, 4.23], ["C", 14.47, 1.67, 7.05], ["C", 14.47, 1.67, 9.88], ["C", 13.02, 4.18, -1.4], ["C", 13.02, 4.17, 1.42], ["C", 13.02, 4.18, 4.22], ["C", 13.03, 4.19, 7.04], ["C", 13.02, 4.18, 9.88], ["C", 7.22, -5.85, 7.06], ["C", 11.58, 6.69, -1.42], ["C", 11.57, 6.69, 1.41], ["C", 11.57, 6.69, 4.23], ["C", 5.78, -3.34, 1.42], ["C", 5.79, -3.35, 4.24], ["C", 10.13, 9.2, 1.41], ["C", 4.34, -0.83, -1.41], ["C", 4.33, -0.84, 1.41], ["C", 17.36, 1.67, 4.23], ["C", 17.36, 1.67, 7.05], ["C", 15.93, 4.18, 1.43], ["C", 15.92, 4.18, 4.23], ["C", 15.91, 4.18, 7.04], ["C", 10.13, -5.84, 4.23], ["C", 14.47, 6.7, 1.42], ["C", 8.68, -3.33, -1.42], ["C", 8.68, -3.35, 1.4], ["C", 13.02, 9.19, -1.42], ["C", 7.23, -0.84, -4.23], ["C", 7.23, -0.84, -1.42], ["C", 18.81, 4.18, 4.24], ["C", 13.03, -5.85, 1.41], ["C", 11.58, -3.34, -1.42], ["C", 10.12, -0.84, -4.22], ["Ru", 8.68, -5.01, 8.46], ["Ru", 11.57, -5.01, 0.0], ["Ru", 7.23, 2.51, -2.82], ["Ru", 13.01, -2.51, -2.82], ["Ru", 11.57, 0.0, 11.28], ["Ru", 14.47, 5.02, 2.82], ["W", 15.91, -7.52, 0.0], ["W", 5.79, -5.0, 5.65], ["W", 4.34, -2.51, 2.82], ["W", 10.12, -7.52, 5.64], ["W", 2.89, 0.01, 0.0], ["W", 2.88, 0.0, 2.82], ["W", 8.68, -5.01, 2.82], ["W", 8.68, -5.01, 5.65], ["W", 7.23, -2.51, 0.0], ["W", 7.23, -2.5, 2.82], ["W", 7.23, -2.52, 5.64], ["W", 18.8, 2.51, 8.46], ["W", 5.78, 0.01, -2.82], ["W", 5.79, 0.0, 0.0], ["W", 5.79, -0.01, 2.82], ["W", 5.78, -0.01, 5.64], ["W", 4.34, 2.5, 0.0], ["W", 4.34, 2.51, 2.82], ["W", 10.13, -2.5, 11.28], ["W", 11.58, -5.01, 2.82], ["W", 11.58, -5.02, 5.65], ["W", 10.12, -2.52, -2.82], ["W", 10.14, -2.51, 0.0], ["W", 10.12, -2.51, 2.82], ["W", 10.13, -2.51, 5.64], ["W", 10.12, -2.51, 8.46], ["W", 8.68, 0.0, -5.64], ["W", 8.68, 0.01, -2.82], ["W", 8.67, 0.0, 0.0], ["W", 8.68, 0.0, 2.82], ["W", 8.68, 0.0, 5.64], ["W", 8.68, 0.0, 8.46], ["W", 7.23, 2.51, 0.0], ["W", 7.23, 2.5, 2.82], ["W", 7.23, 2.51, 5.64], ["W", 13.01, -2.51, 8.46], ["W", 5.79, 5.02, 2.82], ["W", 5.78, 5.01, 5.64], ["W", 14.46, -5.02, 0.0], ["W", 14.46, -5.0, 2.82], ["W", 13.01, -2.51, -0.01], ["W", 13.02, -2.52, 2.82], ["W", 13.03, -2.51, 5.64], ["W", 11.58, 0.0, -2.82], ["W", 11.57, -0.01, 0.0], ["W", 11.57, 0.0, 2.82], ["W", 11.57, 0.0, 5.64], ["W", 11.58, 0.0, 8.47], ["W", 10.12, 2.51, -5.64], ["W", 10.12, 2.5, -2.82], ["W", 10.12, 2.51, 0.0], ["W", 10.13, 2.51, 2.82], ["W", 10.13, 2.51, 5.64], ["W", 10.12, 2.5, 8.47], ["W", 15.91, -2.51, 5.64], ["W", 8.68, 5.01, 0.0], ["W", 8.68, 5.01, 2.82], ["W", 8.68, 5.02, 5.64], ["W", 8.68, 5.02, 8.46], ["W", 7.23, 7.51, 2.82], ["W", 7.23, 7.53, 5.64], ["W", 15.92, -2.51, 0.0], ["W", 15.92, -2.52, 2.82], ["W", 14.47, -0.01, 0.0], ["W", 14.47, 0.0, 2.82], ["W", 14.47, -0.01, 5.64], ["W", 14.46, 0.0, 8.46], ["W", 13.02, 2.5, -2.82], ["W", 13.03, 2.51, 0.0], ["W", 13.02, 2.52, 2.82], ["W", 13.03, 2.51, 5.64], ["W", 13.02, 2.5, 8.46], ["W", 13.02, 2.51, 11.29], ["W", 11.58, 5.01, -2.82], ["W", 11.58, 5.02, 0.0], ["W", 11.58, 5.01, 2.82], ["W", 11.58, 5.02, 5.64], ["W", 11.57, 5.02, 8.47], ["W", 10.12, 7.52, 0.0], ["W", 10.13, 7.52, 2.82], ["W", 10.12, 7.52, 5.64], ["W", 17.37, -0.01, 2.82], ["W", 17.36, 0.01, 5.64], ["W", 15.91, 2.51, 0.0], ["W", 15.92, 2.52, 2.82], ["W", 15.91, 2.52, 5.64], ["W", 15.92, 2.51, 8.46], ["W", 14.47, 5.02, 0.0], ["W", 14.48, 5.01, 5.63], ["W", 13.02, 7.52, -2.82], ["W", 13.02, 7.52, 0.0], ["W", 13.02, 7.52, 2.82], ["W", 18.81, 2.5, 2.82], ["W", 18.81, 2.51, 5.64], ["W", 17.35, 5.02, 2.83], ["W", 15.91, 7.52, 0.0]]}, "notes_on_the_results": {"doubts": ["In r²SCAN, PBEsol and LDA the cells differ so much that the value is over 15% unsure.", "In r²SCAN, PBEsol and LDA a higher range of η moves the value by over 20%.", "In r²SCAN, PBEsol and LDA the cells have so few levels near the Fermi level that the extrapolation is doubtful."]}, "run_times": ["relaxations with the learned potential PET-MAD, and not DFT, 4 runs (204 atoms): 20 to 26 s each on 4 vCPUs (Intel Xeon).", "PBEsol relaxation, in VASP, 4 runs (204 atoms): 679 to 1,663 s each on 32 vCPUs (AMD EPYC).", "r²SCAN single point with optical matrix elements, in VASP, 6 runs (204 atoms): 1,204 to 1,814 s each on 32 vCPUs (AMD EPYC, Intel Xeon).", "PBEsol single point with optical matrix elements, in VASP, 6 runs (204 atoms): 882 to 1,366 s each on 32 vCPUs (AMD EPYC, Intel Xeon).", "LDA single point with optical matrix elements, in VASP, 6 runs (204 atoms): 852 to 1,587 s each on 32 vCPUs (AMD EPYC, Intel Xeon)."]}